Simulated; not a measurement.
{"formula": "ZnIn2Te4", "space_group": "I-4", "property": "a calculation that gave no result", "of": {"calculation": "a search for hops in a learned potential", "settings": {"ion": "Te", "by": "interstitial"}}, "method": {"name": "a search for hops in a learned potential, for the crystal as relaxed in r²SCAN+rVV10", "program": "UPET 0.3.1, and the DFT code"}, "notes": ["The remaining notes are on the crystal's structure and ground state.", "The gap in r²SCAN+rVV10 is typically 20 to 30% too narrow, by our tests.", "With spin–orbit coupling a gap in r²SCAN+rVV10 is usually too narrow, so it needn't be nearer the real one than the gap without."], "structure": {"cell": {"a": 6.157, "c": 12.335}, "sites": [["Zn", "2a", 0, 0, 0], ["In", "2b", 0, 0, 0.5], ["In", "2c", 0, 0.5, 0.25], ["Te", "8g", 0.2134, 0.2648, 0.8676]], "relaxed_in": "r²SCAN+rVV10", "starting_structure": "a calculated one from the Materials Project"}, "ground_state": {"method": "r²SCAN+rVV10", "program": "dft", "energy_above_hull_meV_per_atom": 0, "magnetic_order": "none"}, "notes_on_the_results": {"notes": ["No barrier is given for interstitial Te, since the learned potential PET-MAD lets the extra Te bond to another, as a neutral atom would and an ion wouldn't, so it may have missed the ion's own hops. So DFT had no sound path to calculate. The search ran in the learned potential PET-MAD, in a supercell of 56 atoms that repeats every 12.3 Å, with the crystal's lattice held. The interstitial and its saddles were then relaxed again in a cell of 280 atoms (23.1 Å), whose energies are given. The potential has no notion of charge. The interstitial can rest in several forms. Form A is at (0.03, 0.56, 0.10), with 1 In at 2.69 Å, 2 Zn at 3.16 to 3.64 Å and 1 Te at 2.76 Å. Form B, which is 0.01 eV higher, is at (0.27, 0.02, 0.01), with 1 Zn at 2.49 Å, 3 In at 3.32 to 3.62 Å and 2 Te at 2.87 to 2.96 Å. Form C, which is 0.04 eV higher, is a pair of Te atoms 2.76 Å apart that share one Te site. Form D, which is 0.07 eV higher, is a pair of Te atoms 2.81 Å apart that share one Te site. Energies are counted from the interstitial's lowest form. The interstitial's lowest hops are one from form B to form C, of 1.14 Å, with its saddle at 0.04 eV; one from form B to form D, of 1.15 Å, at 0.11 eV; one from form A to form D, in which 2 atoms move together, by 1.23 and 1.15 Å, at 0.12 eV; one from form A to form A, of 0.82 Å in the ab plane, at 0.17 eV; one from form B to form B, of 3.39 Å in the ab plane, at 0.30 eV. Of 40 candidate hops, 29 were followed to a saddle, and 11 of those proved to be several hops in a row. The search dropped 8 of the 40 beforehand, for lying over about 5 eV halfway or for sliding to another resting place. As the potential relaxes them, without DFT, the hops that it followed to a saddle cross the crystal along a, or along a like direction in a separate row at 0.30 eV. That figure doesn't count as a value. Every barrier, place, length and energy here, but the perfect crystal's, comes from structures that the learned potential relaxed and DFT didn't. In the supercell the potential has 0.37 eV for the saddle that limits its own easiest path, and on the same structures, with no atom moved, a second potential, PET-OMat, has 0.34 eV."]}, "run_times": {"this_calculation": ["The learned potential PET-MAD, relaxations and nudged elastic bands for an interstitial's hops, then single points of the smaller cell in PET-OMat (57 atoms, at least 29 paths, minima and saddles relaxed again with 281 atoms): 2.1 h on 16 vCPUs (AMD EPYC)."]}}